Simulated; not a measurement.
{"formula": "MgPtCu4", "space_group": "F-43m", "property": "Bader charges", "method": {"name": "r²SCAN, with Bader's analysis of the density", "program": "our DFT code", "known_error": "In our tests on over 100 crystals, our DFT code's and VASP's mean charges of an element differed by 0.01 e in the median, and by about 0.3 e at most, in perchlorates, where our DFT code's match a calculation with all the electrons."}, "notes": ["A Bader charge is not an oxidation state: in a salt it's usually smaller, and in an alloy it also counts how the atoms share the space.", "Our own script averages the atoms' charges, and gives any maximum of the density on a bond between two like atoms of a non-metal or metalloid to those atoms.", "Electrons between the atoms, as in an electride, count as an atom's unless the density has a maximum there.", "The values leave out spin–orbit coupling."], "structure": {"cell": {"a": 6.794}, "sites": [["Mg", "4a", 0, 0, 0], ["Pt", "4c", 0.25, 0.25, 0.25], ["Cu", "16e", 0.6249, 0.6249, 0.6249]], "relaxed_in": "r²SCAN", "starting_structure": "a calculated one from the Alexandria database"}, "values": {"mean_charges_e": {"Mg": 1.64, "Pt": -1.07, "Cu": -0.14}, "mean_basin_volumes_Å3": {"Mg": 5.5, "Pt": 22.5, "Cu": 12.6}}, "ground_state": {"method": "r²SCAN", "program": "our DFT code", "energy_above_hull_meV_per_atom": 96, "magnetic_order": "none"}, "run_times": {"this_property": ["Our DFT code, r²SCAN single point with Bader charges (6 atoms, 10×10×10 k-mesh): 20 s on 4 vCPUs (Intel Xeon)."]}}